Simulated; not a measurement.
{"formula": "BaCa2As2", "space_group": "P-3m1", "property": "band gap", "method": {"name": "HSE06, without phonons or spin–orbit coupling, but for the values that name the coupling", "program": "dft", "known_error": "In our tests on 150 semiconductors to which it gave 1 to 4 eV, HSE06 missed the measured gap by 0.3 eV on average, and was up to about 1 eV too narrow in ionic ones."}, "structure": {"cell": {"a": 4.859, "c": 7.948}, "sites": [["Ba", "1a", 0, 0, 0], ["Ca", "2d", "1/3", "2/3", 0.3622], ["As", "2d", "1/3", "2/3", 0.7442]], "relaxed_in": "r²SCAN+rVV10", "starting_structure": "a calculated one, made by putting other elements into a structure from the Materials Project or the Crystallography Open Database and relaxing it with the learned potential PET-OMat"}, "values": {"band_gap_eV": 2.04, "gap_type": "indirect", "valence_top_at": "Γ", "conduction_bottom_at": "M", "least_direct_gap_eV": 2.22, "least_direct_gap_at": "M", "band_gap_with_spin_orbit_eV": 2.01}, "ground_state": {"method": "r²SCAN+rVV10", "program": "dft", "energy_above_hull_meV_per_atom": 0, "band_gap_eV": 1.71, "magnetic_order": "none"}, "notes_on_the_results": {"notes": ["The gap with spin–orbit coupling is HSE06's, less the 0.03 eV that the coupling takes from the gap in r²SCAN on this structure."]}, "run_times": {"this_property": ["HSE06 single point with band energies (5 atoms, 75 k-points, bands at 6 k-points): 13 s on 16 vCPUs (AMD EPYC).", "r²SCAN single point, 2 runs (5 atoms): 4 s (75 k-points) and 12 s (288 k-points) on 4 vCPUs.", "r²SCAN single point with band energies, 2 runs (5 atoms, 75 k-points): 7 s (bands at 40 k-points) and 9 s (bands at 68 k-points) on 4 vCPUs (AMD EPYC).", "r²SCAN+SOC single point with band energies (5 atoms, 75 k-points, with a search for the band edges over many further k-points): 6 s on 16 vCPUs (AMD EPYC).", "Together these used 7.2 vCPU-minutes.", "Of these, the runs added for a study of the band edges with spin–orbit coupling (methods run: r²SCAN, r²SCAN+SOC) used 3.7 vCPU-minutes.", "A calculation may also rest on runs that weren't added for it."]}}